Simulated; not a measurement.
{"formula": "TmZn", "space_group": "Pm-3m", "property": "surface energy and work function", "of": {"face": "(1 1 1)", "terminations": ["Tm, with Zn at 1.01 Å beneath it as cut", "Zn, with Tm at 1.01 Å beneath it as cut"]}, "method": {"name": "r²SCAN on a slab", "program": "our DFT code", "known_error": "In our r²SCAN tests, work functions were 0.2 eV too low on average and up to 0.7 (37 faces of 16 crystals), and five elements' mean surface energies within 21% of measurement; compounds' are untested."}, "notes": ["The surface stress is rough: in our test on one face of a metal, it went from 0.8 to 1.9 N/m with the mesh and the thickness.", "The cut breaks 28.4 Tm–Zn (3.02 Å) and 14.2 Tm–Tm (3.49 Å) bonds per nm², for the two new faces together.", "The slab's two sides differ, so its energy and stress are their means, and any pair of numbers is in the order of the terminations.", "The slab is bare and stoichiometric. A learned potential (PET-OMat) chose its cut and starting positions, from which r²SCAN relaxed it, with its middle held. A reconstruction may have been missed, and no other thickness was tried.", "The remaining notes are on the crystal's structure and ground state.", "Tm is calculated as trivalent, with its 4f electrons held in the core, so their moment and levels are left out. Its PAW file is pslibrary's, regenerated with an added f projector that was set by agreement with VASP."], "values": {"mean_surface_energy_J_per_m2": 1.44, "work_function_eV": [2.59, 3.81], "mean_tensile_surface_stress_averaged_over_directions_N_per_m": 1.0, "outer_atoms_move_out_from_slab_middle_A": [{"Tm": -0.11}, {"Zn": -0.33}]}, "structure": {"cell": {"a": 3.49}, "sites": [["Tm", "1a", 0, 0, 0], ["Zn", "1b", 0.5, 0.5, 0.5]], "relaxed_in": "r²SCAN", "starting_structure": "a measured one from the Crystallography Open Database", "slab": {"atoms": 16, "thickness_A": 16.1, "surface_cell": {"a": 4.94, "b": 4.94, "gamma": 60.0}}}, "ground_state": {"method": "r²SCAN", "program": "our DFT code", "energy_above_hull_meV_per_atom": 0, "magnetic_order_without_4f_moments": "none"}, "notes_on_the_results": {"notes": ["Another cut of this face gives 1.42 J/m²."]}, "run_times": {"this_property": ["The learned potential PET-OMat, first guess at the structure, which DFT may not use (2 atoms): 7 s on 4 vCPUs (AMD EPYC).", "The learned potential PET-OMat, screening and relaxations of candidate slabs, 3 runs (at most 112 atoms): from 23 s (1 face) to 48 s (7 faces) on 16 vCPUs (AMD EPYC), summing to 95 s.", "Our DFT code, r²SCAN relaxation in a fixed cell, 3 runs (cell with vacuum): from 17 s (16 atoms, 64 k-points, 4 steps) to 60 s (32 atoms, 40 k-points, 4 steps) on 16 vCPUs (AMD EPYC), summing to 97 s.", "Our DFT code, r²SCAN relaxation in a fixed cell (8 atoms, 121 k-points, cell with vacuum, 3 steps): 25 s on 4 vCPUs (AMD EPYC).", "Our DFT code, r²SCAN single point, 3 runs (cell with vacuum): from 15 s (12 atoms, 176 k-points) to 56 s (32 atoms, 77 k-points) on 16 vCPUs (AMD EPYC), summing to 86 s.", "Our DFT code, r²SCAN single point, 5 runs: from 12 s (2 atoms, 4,864 k-points) to 43 s (4 atoms, 2,541 k-points) on 4 vCPUs (AMD EPYC), summing to 2.3 min.", "Together these used 85 vCPU-minutes.", "These runs were for 4 cuts of its faces together."]}}